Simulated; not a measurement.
{"title": "the first reaction of Cl• near the Ge–Si dimer bond of (*Si)₂(*SiCl)GeCl, on Si(100)-(2×1), with one Cl on each dimer atom", "sort": "an etchant's first reaction at a bond", "process": "chemical etching, by neutral molecules or atoms in a vacuum, with no ions, light or solvent", "equation": "the surface + Cl(g) → Cl (on its neighbour Si52), with the surface's Ge49–Si52 (the named bond) parted", "notation": "A star marks an atom that is bound to the rest of the solid, a dot a dangling bond, and (g) one molecule or atom in the gas.", "surface": "Si(100)-(2×1), with one Cl on each dimer atom. Ge took the place of the reacting Si atom.", "molecules": ["Cl, chlorine atom"], "method": {"slab": "The slab was cut from the bulk crystal, with 7 atomic layers and an H-capped back. The lowest 2 layers and their H are held. For this record DFT relaxed all but the 32 held atoms of the slab's 80 (GeSi₅₅H₁₆Cl₈), in a periodic cell of 10.87 by 10.87 Å at 90° (1.18 nm²) that is 27.5 Å high.", "dft": "Plane-wave PAW DFT, with a cutoff of 510 eV (around which the plane waves fade out), a 2×2 mesh of k-points shifted from Γ by 0.5 and 0.5 of a step, Gaussian smearing of 0.01 eV and a dipole correction. Each gas is one molecule in a box, at the same cutoff. Structures were converged on r²SCAN+rVV10's own forces, to 0.03 eV/Å unless a doubt says otherwise, by our optimiser, in which a learned potential only chooses the next point. Each energy is then a single point with a search for lower electronic states, magnetic ones included. The values in HSE06-D3(BJ), rev-vdW-DF2 and RPBE are such single points on r²SCAN+rVV10's structures, and not those methods' own minima or saddles. RPBE has no dispersion term, so can put a state that dispersion binds, as it does a large adsorbed molecule, far too high.", "search": "Paths were searched with the potential PET-MAD (PET-MAD-S 1.6, learned from r²SCAN without spin), with D3(BJ) added. From 2 choices of reacting atoms it relaxed 80 poses with the bonds half made, tried to climb from 4 of them to saddles, and drove the bonds from 10 other starts, and found 10 paths, repeats included. The choices were of these sorts: at the reacting atom; at its neighbour. 2 of the lowest paths were then tried in DFT. The record gives one that runs downhill from the gas if there is one, and otherwise the lowest, preferring those without side reactions. Each saddle has a negative curvature in DFT, and was followed down on both sides. A lower path, or another reaction altogether, may exist. Any barrier between the gas and the path's start wasn't searched for in DFT. Beside those counts, a second search from 24 new starts, with another learned potential, offered DFT one further path. Paths that begin after some other reaction were refused.", "zero_point_terms": "They are harmonic, from the vibrations of 8 atoms at and around the reacting bonds, with all the others held.", "warnings": "The optimiser's points go through the program's interface for dynamics, which can warn of a trajectory's energy whenever the search jumps to an unrelated structure. A real change of electronic state at a given structure shows against its single point, and is then listed as a doubt."}, "known_errors": ["For five abstractions of H from silanes and germane by H or Br atoms in the gas, whose measured activation energies are 0.03 to 0.22 eV, r²SCAN+rVV10 and HSE06-D3(BJ) gave no barrier, and CCSD(T) on r²SCAN+rVV10's paths was 67% too low, so all missed our mark. The highest step of one atom's removal didn't predict the measured activation energies of eight whole etches of Si and SiO₂, and missed our mark. Three of those, all by halogens or their atoms, had a stage for which no path to a stable product was found, and the other five were off by 0.8 eV on average (about 80%).", "In a random 44 steps with a whole barrier, a harder search from another seed moved that by a mean 0.04 eV (3%), and lowered no highest saddle by over 0.05 eV, but in two it found only a barrier 0.3 or 0.5 eV (5 or 48%) higher. Of eight with a partial or stray path, it lowered one by 1.05 eV (75% of those barriers' mean). Of 11 with no barrier, it gave a saddle in one. ", "Energies are electronic ones, extrapolated to no smearing, with no zero-point, thermal or entropy terms and no spin–orbit coupling. They hold for this slab and coverage, and the slab's size wasn't varied for this case.", "Only this bond was searched, so the etchant may react more easily at another. "], "doubts": ["Semilocal DFT spreads an unpaired electron too widely, which usually lowers a radical's barriers, and can remove them.", "Spin–orbit coupling is left out. It lowers a free halogen atom more than a bound one, so energies from the gas are too low, slightly for Cl and most for I.", "Some of these results are doubtful; see the notes after them."], "reacting_bonds": {"mechanism_searched": "A search for the cleavage of just this bond found no path from the whole etchant and surface. So this one asked only for the radical's binding to either of its atoms, and the equation tells what followed.", "how_the_search_began": "at its neighbour", "bonds_to_form": ["Si52–Cl81"]}, "outcome": "One saddle was found on the path. The etchant first binds elsewhere (Si51–Cl81), so the path includes its moves there and back.", "values": [{"quantity": "barrier, from where the etchant first binds", "definition": "The energy of the saddle less that of intermediate 1.", "eV": {"r²SCAN+rVV10": 0.41, "HSE06-D3(BJ)": 0.67, "rev-vdW-DF2": 0.21, "RPBE": 0.23}, "agreement": "The slab's 3 methods with dispersion span 0.46 eV, or 112% of r²SCAN+rVV10's value.", "zero_point_term_to_add_eV": {"r²SCAN+rVV10": -0.03}}, {"quantity": "saddle's energy from the gas", "definition": "The energy of the saddle less that of the reactants apart. It's negative where the saddle lies below the gas's level.", "eV": {"r²SCAN+rVV10": -1.04, "HSE06-D3(BJ)": -0.72, "rev-vdW-DF2": -1.25, "RPBE": -0.48}, "agreement": "The slab's 3 methods with dispersion agree on the sign, and span 0.53 eV, or 51% of r²SCAN+rVV10's value. RPBE, without dispersion, has the same sign as r²SCAN+rVV10.", "zero_point_term_to_add_eV": {"r²SCAN+rVV10": -0.01}}, {"quantity": "reverse barrier, for a part of the step", "definition": "The energy of the saddle less that of the path's end.", "eV": {"r²SCAN+rVV10": 0.67, "HSE06-D3(BJ)": 0.96, "rev-vdW-DF2": 0.45, "RPBE": 0.4}, "agreement": "The slab's 3 methods with dispersion span 0.51 eV, or 76% of r²SCAN+rVV10's value.", "zero_point_term_to_add_eV": {"r²SCAN+rVV10": -0.04}}, {"quantity": "adsorption energy", "definition": "The energy of the path's start less that of the reactants apart. It's negative where the gas binds, before it reacts. Only places near the reacting sites were searched.", "eV": {"r²SCAN+rVV10": -0.36, "HSE06-D3(BJ)": -0.29, "rev-vdW-DF2": -0.47, "RPBE": -0.13}, "agreement": "The slab's 3 methods with dispersion agree on the sign, and span 0.18 eV, or 50% of r²SCAN+rVV10's value. RPBE, without dispersion, has the same sign as r²SCAN+rVV10.", "zero_point_term_to_add_eV": {"r²SCAN+rVV10": 0.01}}, {"quantity": "reaction energy", "definition": "The energy of the path's end less that of the reactants apart. It's negative where the step releases energy. The product is the minimum in which this path ends, and may not be the lowest.", "eV": {"r²SCAN+rVV10": -1.71, "HSE06-D3(BJ)": -1.68, "rev-vdW-DF2": -1.71, "RPBE": -0.88}, "agreement": "The slab's 3 methods with dispersion agree on the sign, and span 0.03 eV, or 2% of r²SCAN+rVV10's value. RPBE, without dispersion, has the same sign as r²SCAN+rVV10.", "zero_point_term_to_add_eV": {"r²SCAN+rVV10": 0.03}}], "notes": ["Where two minima follow each other on the path, the saddle between them wasn't located. They can differ in conformation or in bonding.", "In the potential, 5 of the 10 paths that were found reached the product with no saddle.", "HSE06-D3(BJ)'s values are less sure, since the program warned of intermediate 1 (dispersion reference change)."], "states": {"about": "All of these are r²SCAN+rVV10's, unless a key names another method. An atom's number is its place in the cell, and a bonded neighbour is any atom within about 1.3 times the sum of the covalent radii, which at a saddle can be a mere contact. Energies count from the surface before the step, with any arriving gas far away. An imaginary wavenumber is from DFT's curvature along a direction that the optimiser's model gave, so its size is a lower limit. Bader's charges are left out where their basins were doubtful, and on a slab with covalent bonds between like atoms, where their signs can mislead. Löwdin's are on another scale, and are too positive by the electrons that their orbitals miss, as their mean shows. Atoms' moments are Hirshfeld's. A slab's gap and edges are those of the whole thin slab at its k-points, surface states and underside included, so they aren't the material's own. Those points omit Γ, so they can overstate even the slab's gap, and serve only to compare states. The dipole is the whole cell's, and is positive where its positive end is on top.", "in_order": [{"state": "the surface before the step", "is": "a minimum", "bonded_neighbours_Å": {"Si52": "Cl76 2.05, Si43 2.35, Si44 2.35, Ge49 2.46"}, "loewdin_charges_e": {"Si52": 0.4, "mean of all atoms": 0.04}, "gap_eV": {"r²SCAN+rVV10": 1.51, "HSE06-D3(BJ)": 1.95}, "band_edges_from_the_vacuum_eV": {"r²SCAN+rVV10": {"highest_filled": -6.27, "lowest_empty": -4.77}, "HSE06-D3(BJ)": {"highest_filled": -6.61, "lowest_empty": -4.65}}, "dipole_e_Å": -0.71}, {"state": "the arriving gas", "is": "an atom of Cl", "bonded_neighbours_Å": {"Cl81": "none"}, "loewdin_charges_e": {"Cl81": 0.01, "mean of all atoms": 0.01}, "moments_muB": {"molecule": 1.0, "Cl81": 1.0}}, {"state": "the path's start", "is": "a minimum", "energy_eV": -0.36, "lengths_Å": {"Si52–Cl81": 4.5}, "bonded_neighbours_Å": {"Si52": "Cl76 2.04, Si44 2.35, Si43 2.35, Ge49 2.47", "Cl81": "none"}, "loewdin_charges_e": {"Si52": 0.41, "Cl81": -0.2, "mean of all atoms": 0.04}, "moments_muB": {"cell": 1.0, "Cl81": 0.75, "Cl73": 0.19}, "gap_eV": {"r²SCAN+rVV10": 0.64, "HSE06-D3(BJ)": 1.28}, "dipole_e_Å": -0.98}, {"state": "intermediate 1", "is": "a minimum", "energy_eV": -1.45, "lengths_Å": {"Si52–Cl81": 3.38}, "bonded_neighbours_Å": {"Si52": "Cl76 2.06, Si44 2.33, Si43 2.36, Ge49 2.48", "Cl81": "Si51 2.08"}, "loewdin_charges_e": {"Si52": 0.4, "Cl81": -0.2, "mean of all atoms": 0.04}, "moments_muB": {"cell": 1.0, "Si46": 0.43}, "gap_eV": {"r²SCAN+rVV10": 0.75, "HSE06-D3(BJ)": 1.06}, "dipole_e_Å": -0.71, "other_bonds_since_the_reactants": "Si51–Cl81 formed, and Si46–Si51 parted"}, {"state": "the saddle", "is": "a saddle", "energy_eV": -1.04, "lengths_Å": {"Si52–Cl81": 2.51}, "imaginary_wavenumber_per_cm": 173, "bonded_neighbours_Å": {"Si52": "Cl76 2.07, Cl81 2.51, Si43 2.40, Si44 2.49, Ge49 2.47", "Cl81": "Si52 2.51, Si51 2.51"}, "loewdin_charges_e": {"Si52": 0.48, "Cl81": -0.28, "mean of all atoms": 0.04}, "gap_eV": {"r²SCAN+rVV10": 0.0, "HSE06-D3(BJ)": 0.0}, "dipole_e_Å": -0.82, "other_bonds_since_the_reactants": "Si51–Cl81 formed"}, {"state": "the path's end", "is": "a minimum", "energy_eV": -1.71, "lengths_Å": {"Si52–Cl81": 2.07}, "bonded_neighbours_Å": {"Si52": "Cl76 2.06, Cl81 2.07, Si43 2.35, Si44 2.35", "Cl81": "Si52 2.07"}, "loewdin_charges_e": {"Si52": 0.62, "Cl81": -0.15, "mean of all atoms": 0.04}, "moments_muB": {"cell": 1.0, "Ge49": 0.42}, "gap_eV": {"r²SCAN+rVV10": 0.88, "HSE06-D3(BJ)": 1.25}, "dipole_e_Å": -0.67, "other_bonds_since_the_reactants": "Ge49–Si52 parted"}]}, "structures": {"about": "Positions in Å of the reacting groups and the atoms that hold them, with the vacuum along +z. The minima and saddles are r²SCAN+rVV10's. The slab is periodic in its plane, so two bonded atoms may be printed a cell apart.", "the path's start": "Si43 4.00 1.42 13.73; Si44 6.74 4.15 13.72; Ge49 3.25 4.90 14.92; Si51 2.20 0.51 14.96; Si52 5.00 3.17 14.95; Cl76 5.57 2.65 16.84; Cl81 2.77 3.64 18.83", "the saddle": "Si43 4.03 1.39 13.76; Si44 6.67 4.12 13.74; Ge49 3.27 4.98 15.00; Si51 2.26 0.56 15.15; Si52 4.89 3.13 15.17; Cl76 6.21 2.71 16.70; Cl81 3.09 2.33 16.73", "the path's end": "Si43 3.99 1.43 13.74; Si44 6.73 4.17 13.73; Ge49 3.00 5.15 14.88; Si51 2.21 0.49 14.96; Si52 5.35 2.80 15.08; Cl76 6.69 1.46 15.89; Cl81 4.61 3.54 16.86"}, "notes_on_the_results": {"doubts": ["By intermediate 1, Si46–Si51 parted too. The search didn't ask for that, and the energies include it.", "By the path's end, Ge49–Si52 parted too. The search didn't ask for that, and the energies include it.", "A lower electronic state turned up at intermediate 1 and the path's end, and was relaxed there. The path itself was followed in a higher one.", "In the saddle the total moment doesn't fit the number of electrons, since levels are partly filled over the k-points. That is no true spin state of one reacting site."]}, "run_times": ["r²SCAN+rVV10 relaxation, with the learned potential PET-MAD choosing the steps, 11 runs (80 to 81 atoms): 49 to 1,830 s each on 16 vCPUs (AMD EPYC, Intel Xeon).", "r²SCAN+rVV10 single point, with a search for lower electronic states, 15 runs (80 to 81 atoms): 78 to 926 s each on 16 vCPUs (AMD EPYC, Intel Xeon).", "search for the step's paths with the learned potential PET-MAD and D3(BJ), 2 runs (81 atoms): 167 to 2,046 s each on 16 vCPUs (AMD EPYC).", "starts for a second search with the learned potential PET-MAD and D3(BJ), 2 runs (81 atoms): 85 to 237 s each on 8 vCPUs (AMD EPYC, Intel Xeon).", "searches for saddles and their ends with a learned potential, and not DFT, 2 runs (81 atoms): 95 to 148 s each on one shared H100.", "single points on a second search's paths with the learned potential PET-MAD and D3(BJ), 2 runs (81 atoms): 21 to 36 s each on 4 vCPUs (AMD EPYC, Intel Xeon).", "r²SCAN+rVV10 relaxation of a molecule in the DFT code, with the learned potential PET-MAD choosing the steps (1 atoms): 75 s on 8 vCPUs (AMD EPYC).", "r²SCAN+rVV10 single point of a molecule in the DFT code, with a search for lower electronic states (1 atoms): 127 s on 8 vCPUs (AMD EPYC).", "r²SCAN+rVV10 search for saddles and their ends in the DFT code, with the learned potential PET-MAD choosing the steps, 2 runs (81 atoms): 4,158 to 14,425 s each on 16 vCPUs (Intel Xeon).", "search for the lowest product with the learned potential PET-MAD and D3(BJ) (81 atoms): 137 s on 16 vCPUs (AMD EPYC).", "rev-vdW-DF2 single point of a molecule in the DFT code, with a search for lower electronic states (1 atoms): 102 s on 8 vCPUs (AMD EPYC).", "RPBE single point of a molecule in the DFT code, with a search for lower electronic states (1 atoms): 35 s on 8 vCPUs (AMD EPYC).", "HSE06-D3(BJ) single point of a molecule in the DFT code, with a search for lower electronic states (1 atoms): 33 s on 8 vCPUs (AMD EPYC).", "rev-vdW-DF2 single point, with a search for lower electronic states, 4 runs (80 to 81 atoms): 56 to 85 s each on 16 vCPUs (AMD EPYC, Intel Xeon).", "RPBE single point, with a search for lower electronic states, 4 runs (80 to 81 atoms): 48 to 81 s each on 16 vCPUs (AMD EPYC, Intel Xeon).", "HSE06-D3(BJ) single point, with a search for lower electronic states, 2 runs (80 to 81 atoms): 14 to 16 s each on one H200.", "HSE06-D3(BJ) single point, with a search for lower electronic states (81 atoms): 14 s on one H100.", "r²SCAN+rVV10 force constants by finite differences in the DFT code, 8 runs (80 to 81 atoms): 412 to 1,920 s each on 16 vCPUs (AMD EPYC 9755, Intel Xeon 6975P-C).", "r²SCAN+rVV10 force constants by finite differences in the DFT code (1 atoms): 80 s on 8 vCPUs (AMD EPYC).", "rev-vdW-DF2 single points on 3 structures in the DFT code, with a search for lower electronic states (81 atoms): 206 s on 16 vCPUs (AMD EPYC).", "RPBE single points on 3 structures in the DFT code, with a search for lower electronic states (81 atoms): 343 s on 16 vCPUs (Intel Xeon).", "HSE06-D3(BJ) single points on 3 structures in the DFT code, with a search for lower electronic states (81 atoms): 903 s on 16 vCPUs (AMD EPYC).", "HSE06-D3(BJ) single point, with a search for lower electronic states (81 atoms): 365 s on 16 vCPUs (AMD EPYC).", "search for open lines to the bond with the learned potential PET-MAD and D3(BJ) (81 atoms): 530 s on 16 vCPUs (AMD EPYC).", "r²SCAN+rVV10 search for a direct attack in the DFT code, with the learned potential PET-MAD choosing the steps, 4 runs (81 atoms): 941 to 4,745 s each on 16 vCPUs (AMD EPYC, Intel Xeon).", "search for an intact product with the learned potential PET-MAD and D3(BJ) (81 atoms): 263 s on 16 vCPUs (AMD EPYC)."]}